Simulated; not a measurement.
{"formula": "Dy2Fe3Si5", "space_group": "P4/mnc", "property": "relaxed structure and formation energy", "method": {"name": "r²SCAN", "program": "our DFT code", "known_error": "On magnetic metals in our tests, it missed measured formation enthalpies by 0.08 eV per atom and volumes by 2% on average. Its competing phases and elements may have used any of our builds. Put on one zero, their energies agreed within 0.13 meV per atom in nine of ten, but about one magnetic run in fifty ended in another state."}, "notes": ["A learned potential took the relaxation's first steps, and DFT finished it. No distortion of lower symmetry was looked for, except any that an order of spins or orbitals brings, so the crystal may be unstable against one.", "The hull is built from a list of measured and predicted phases of these elements, in the same method. Most of those were relaxed by a learned potential and then loosely by DFT, which in a few left the potential's cell as it was.", "The states at the Fermi level are averaged over about 0.1 eV.", "A label such as Fe1 counts that element's sites, in the structure's order.", "Dy is calculated as trivalent, with its 4f electrons held in the core, so their moment and levels are left out. Its PAW file is pslibrary's, regenerated with an added f projector that was set by agreement with VASP.", "Holding 4f in the core leaves false steps in formation energy from one lanthanide to the next. The energy above the hull mostly cancels these steps. r²SCAN puts the magnetic metals Cr, Fe and Co too low in energy beside many of their compounds, so one that has been made can seem unstable, most of all where that element is among its competing phases. In our tests, the formation energies of CoSb, Co₂P, Zr₂Co, HfCo₂, FeGe, FeSi and Cr₃Si lay about 0.1 to 0.2 eV per atom above measured ones, but those of Pt's alloys with Cr or Fe (CrPt₃, FePt, FePt₃ and Fe₃Pt) lay about as far below. A frozen 4f shell overstates the lanthanides' contraction.", "r²SCAN can give a metal moments that are too large, or that the real one lacks, and can choose the wrong order."], "structure": {"cell": {"a": 10.292, "c": 5.483}, "sites": [["Dy", "8h", 0.0687, 0.2371, 0], ["Fe", "4d", 0, 0.5, 0.25], ["Fe", "8h", 0.3542, 0.624, 0], ["Si", "4e", 0, 0, 0.2739], ["Si", "8g", 0.1779, 0.6779, 0.25], ["Si", "8h", 0.1787, 0.4799, 0]], "relaxed_in": "r²SCAN", "before_relaxation": {"source": "a calculated one from the Materials Project", "space_group": "P4/mnc", "cell": {"a": 10.294, "c": 5.447}, "sites": [["Dy", "8h", 0.0693, 0.2367, 0], ["Fe", "4d", 0, 0.5, 0.25], ["Fe", "8h", 0.3551, 0.6234, 0], ["Si", "4e", 0, 0, 0.2717], ["Si", "8g", 0.1776, 0.6776, 0.25], ["Si", "8h", 0.1794, 0.4795, 0]]}}, "values": {"formation_energy_eV_per_atom": -0.572, "energy_above_hull_meV_per_atom": 1, "band_gap_eV": 0.0, "states_at_fermi_level_per_eV_per_atom": 0.28, "unenhanced_sommerfeld_coefficient_mJ_per_K2_per_mol_of_atoms": 0.66, "density_g_per_cm3": 7.24, "volume_Å3_per_atom": 14.52, "magnetic_order_without_4f_moments": "antiferromagnetic", "kind_of_order_is_decided_in_this_method": true, "net_moment_without_4f_moments_μB_per_formula_unit": 0.0, "dimensions_of_bonding": 3, "is_polar": false, "nearest_neighbours_Å": {"Fe–Si": 2.3, "Dy–Si": 2.74}, "neighbours": {"Dy": "9 Si at 2.74 to 3.01 Å, 5 Fe (2 at 3.08, 2 at 3.11 and 1 at 3.39 Å) and 2 Dy at 3.59 Å [2 more Fe at 3.51 Å]", "Fe1": "6 Si (4 at 2.30 and 2 at 2.59 Å), 2 Fe at 2.74 Å and 4 Dy at 3.11 Å", "Fe2": "6 Si (2 at 2.33, 3 at 2.34 and 1 at 2.41 Å), 2 Fe at 2.78 Å and 2 Dy at 3.08 Å", "Si1": "4 Fe at 2.33 Å, 1 Si at 2.48 Å and 4 Dy at 2.95 Å", "Si2": "3 Fe (2 at 2.34 and 1 at 2.59 Å), 4 Si (2 at 2.46 and 2 at 2.74 Å) and 4 Dy at 3.01 Å", "Si3": "4 Fe (2 at 2.30, 1 at 2.34 and 1 at 2.41 Å), 2 Si at 2.46 Å and 3 Dy (1 at 2.74 and 2 at 2.92 Å)"}, "lowest_mixture_of_other_formulas": [{"formula": "DyFeSi2", "space_group": "P2_1/m", "share_of_atoms": 0.6, "formation_energy_eV_per_atom": -0.638, "structure_is_by_analogy": true}, {"formula": "DyFe2Si2", "space_group": "I4/mmm", "share_of_atoms": 0.25, "formation_energy_eV_per_atom": -0.589, "structure_is_from": "the Materials Project"}, {"formula": "FeSi2", "space_group": "Cmce", "share_of_atoms": 0.15, "formation_energy_eV_per_atom": -0.284, "structure_is_from": "the Materials Project"}], "energy_above_that_mixture_meV_per_atom": 1}, "notes_on_the_results": {"notes": ["The formation energy is relative to hcp Dy (taken without spin, though weak 5d moments would lower that metal by about 20 meV per atom in r²SCAN with 4f frozen), ferromagnetic bcc Fe and diamond Si.", "Another structure of this formula, one built by analogy in space group Ibam, lies 14 meV per atom above the crystal.", "The relaxed crystal is itself among the listed phases, one from the Materials Project, and the Materials Project or the COD lists a sample in its space group."]}, "run_times": {"relaxation_and_ground_state": ["The learned potential PET-OMat, first guess at the structure, which DFT may not use (40 atoms): 12 s on 4 vCPUs (AMD EPYC).", "Our DFT code, r²SCAN single point, 57 runs: from 11 s (40 atoms, 80 k-points, light settings) to 12 min (40 atoms, 80 k-points, spin-polarised, light settings) on 16 vCPUs, summing to 1.7 h.", "Our DFT code, r²SCAN relaxation, 6 runs (spin-polarised): from 55 s (40 atoms, 72 k-points, 6 steps) to 17 min (80 atoms, 36 k-points, 13 steps) on 16 vCPUs (AMD EPYC), summing to 32 min.", "Our DFT code, r²SCAN single point, 6 runs (40 atoms, 80 k-points, spin-polarised, light settings): 2.7 to 7.0 min each on 16 vCPUs (AMD EPYC), summing to 29 min.", "Our DFT code, r²SCAN single point (40 atoms, 80 k-points, spin-polarised, light settings): 10 min on 32 vCPUs (AMD EPYC).", "Our DFT code, r²SCAN single point, with its SCF unconverged (40 atoms, 80 k-points, spin-polarised, light settings): 18 min on 16 vCPUs (AMD EPYC).", "Our DFT code, r²SCAN single point with band energies (80 atoms, 80 k-points, bands at 48 k-points, spin-polarised): 6.0 min on 16 vCPUs (AMD EPYC).", "Together these used 56 vCPU-hours."]}}